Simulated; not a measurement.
{"formula": "C6H14Cl2Na2O9S2", "space_group": "C2/c", "property": "spin–orbit splittings at the band edges", "method": {"name": "r²SCAN with spin–orbit coupling", "program": "dft", "known_error": "In our tests on 11 semiconductors with no atom heavier than tellurium, r²SCAN's split-off energies were typically 5% under the measured ones (in Carrier and Wei, arXiv:cond-mat/0403409), while its gaps are usually too narrow, and its spin splittings have had only one test against measurement (Sakano et al., arXiv:1205.3005)."}, "notes": ["The bands, and so the gap, were made self-consistent with spin–orbit coupling, with no atom moved.", "The crystal has an inversion, which with time reversal keeps every level twofold, so no band's spins are split.", "Coordinates of k are in the reciprocal axes of the conventional cell.", "The remaining notes are on the crystal's structure and ground state.", "The gap in r²SCAN+rVV10 is typically 20 to 30% too narrow, by our tests."], "values": {"r²SCAN_gap_without_the_coupling_eV": 5.46, "r²SCAN_gap_with_the_coupling_eV": 5.46, "valence_top_at": "near k = (1, 0.33, 0)", "conduction_bottom_at": "Γ", "valence_spin_splitting_meV": 0, "valence_spin_splitting_coefficient_α_eV_Å": 0, "conduction_spin_splitting_meV": 0, "conduction_spin_splitting_coefficient_α_eV_Å": 0}, "structure": {"cell": {"a": 27.494, "b": 5.268, "c": 10.457, "beta": 102.4}, "sites": [["Na", "8f", 0.0448, 0.1097, 0.1296], ["H", "8f", 0.02, 0.2471, 0.8136], ["H", "8f", 0.0964, 0.3221, 0.742], ["H", "8f", 0.1274, 0.0344, 0.4667], ["H", "8f", 0.1609, 0.4436, 0.6772], ["H", "8f", 0.1601, 0.3209, 0.4536], ["H", "8f", 0.1822, 0.1243, 0.1729], ["H", "8f", 0.2226, 0.114, 0.6337], ["C", "8f", 0.1327, 0.2308, 0.5007], ["C", "8f", 0.1497, 0.2478, 0.6501], ["C", "8f", 0.194, 0.0727, 0.6883], ["O", "4e", 0, 0.8648, 0.25], ["O", "8f", 0.036, 0.2339, 0.4745], ["O", "8f", 0.0705, 0.3995, 0.2955], ["O", "8f", 0.0795, 0.3573, 0.9948], ["O", "8f", 0.1125, 0.17, 0.7161], ["S", "8f", 0.0752, 0.3874, 0.4385], ["Cl", "8f", 0.2231, 0.1032, 0.8592]], "relaxed_in": "r²SCAN+rVV10", "starting_structure": "a measured one from the Crystallography Open Database"}, "ground_state": {"method": "r²SCAN+rVV10", "program": "dft", "energy_above_hull_meV_per_atom": 166, "magnetic_order": "none"}, "notes_on_the_results": {"notes": ["Without the coupling, neither edge is a threefold level that lies clear of the other bands, so no split-off energy is given.", "The remaining notes are on the crystal's structure and ground state.", "Its volume ends 6% smaller than in the measured structure from which it began. The calculation leaves out thermal and zero-point expansion."]}, "run_times": {"this_property": ["r²SCAN single point, 2 runs (70 atoms): 8 s (15 k-points) and 18 s (60 k-points) on 16 vCPUs (AMD EPYC).", "r²SCAN single point with band energies, 2 runs (70 atoms, 15 k-points): 14 s (bands at 26 k-points) and 22 s (bands at 41 k-points) on 16 vCPUs (AMD EPYC).", "r²SCAN+SOC single point with band energies (70 atoms, 15 k-points, with a search for the band edges over many further k-points): 43 s on 16 vCPUs (AMD EPYC).", "Together these used 28 vCPU-minutes."]}}